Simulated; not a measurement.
{"material": "amorphous Ta₆₈Al₂₅Zr₇ oxide", "nominal_atomic_percent": {"Al": 7.78, "O": 68.9, "Ta": 21.15, "Zr": 2.18}, "how_its_cells_were_made": "The learned potential PET-MAD-S 1.6 cooled 6 melts of about 102 atoms (starting temperature 4200 to 4400 K) at 92 to 96 K/ps, with its pressure corrected to DFT's, to 45% of their starting temperature, and then to 300 K in a few ps. VASP, in r²SCAN+rVV10 without spin, then relaxed each glass's atoms and volume at 0 K. Springs kept the hot anions from pairing. So fast a quench leaves more disorder than a real glass has, and the composition may really crystallise or unmix.", "cell": "Number 6 of 6. One cell's values scatter about the glass's.", "atoms_in_the_cell": {"Al": 8, "O": 71, "Ta": 22, "Zr": 2}, "structure": {"method": "A learned potential's quench, last relaxed in r²SCAN+rVV10 by our DFT code.", "cubic_cell_side_angstrom": 11.187, "positions_angstrom": {"Al": [[4.05, 4.84, 2.27], [2.04, 6.82, 0.6], [7.03, 9.03, 4.55], [9.73, 1.11, 4.77], [7.77, 6.32, 1.38], [5.38, 11.1, 3.67], [7.25, 5.03, 9.77], [2.25, 9.51, 0.43]], "O": [[7.67, 3.7, 7.01], [7.38, 6.37, 8.57], [3.97, 0.73, 8.63], [9.95, 4.12, 1.57], [0.9, 8.37, 0.34], [3.64, 5.86, 0.9], [5.06, 5.37, 5.29], [1.14, 2.19, 2.87], [8.84, 0.45, 8.67], [2.4, 0.37, 4.38], [1.36, 6.53, 7.55], [2.88, 10.18, 6.76], [5.31, 7.37, 10.1], [1.31, 9.42, 3.64], [10.42, 2.19, 8.48], [1.08, 0.7, 9.8], [2.03, 10.89, 1.43], [5.01, 1.57, 10.57], [1.22, 3.95, 8.46], [9.09, 9.55, 1.52], [10.29, 4.28, 6.77], [7.77, 8.67, 10.59], [7.85, 5.86, 5.71], [8.88, 2.14, 10.64], [6.8, 10.2, 5.82], [3.14, 10.11, 10.19], [7.34, 2.65, 1.53], [4.96, 2.99, 6.81], [10.65, 1.19, 0.85], [10.62, 10.99, 3.68], [5.71, 1.23, 4.73], [5.94, 10.03, 9.05], [2.11, 6.25, 10.12], [9.66, 10.74, 5.92], [9.81, 6.98, 6.97], [5.24, 9.38, 0.52], [9.22, 1.84, 3.22], [2.76, 4.46, 3.38], [3.23, 8.15, 1.03], [8.28, 1.48, 5.81], [11.11, 4.8, 3.96], [0.33, 8.77, 5.95], [5.48, 5.83, 2.61], [10.16, 10.25, 10.31], [1.02, 9.48, 8.43], [1.87, 3.66, 5.95], [3.13, 7.74, 5.37], [6.81, 3.72, 4.37], [6.09, 7.56, 4.71], [6.74, 7.77, 1.63], [8.19, 9.13, 7.85], [6.83, 5.57, 0.16], [9.43, 6.74, 0.94], [3.71, 3.77, 9.14], [5.65, 8.06, 7.35], [3.94, 6.02, 7.62], [6.74, 0.12, 0.34], [11.07, 2.18, 5.28], [4.36, 9.81, 4.21], [8.25, 5.78, 2.98], [6.74, 10.06, 3.06], [6.45, 3.45, 9.42], [0.88, 5.95, 1.57], [8.84, 4.51, 9.12], [4.87, 0.71, 2.21], [4.58, 3.37, 1.54], [10.44, 7.53, 9.38], [10.69, 7.52, 3.38], [8.72, 8.7, 4.48], [1.44, 1.18, 7.32], [6.69, 1.34, 7.7]], "Ta": [[10.49, 5.87, 2.47], [7.31, 9.65, 1.15], [9.28, 2.43, 1.48], [5.01, 7.29, 0.7], [6.71, 5.62, 4.22], [4.65, 6.97, 6.14], [0.43, 2.84, 7.09], [8.09, 10.92, 6.99], [4.9, 2.49, 8.61], [1.21, 0.3, 2.97], [5.67, 1.98, 1.15], [1.32, 3.6, 4.17], [0.14, 7.86, 7.76], [4.97, 10.77, 10.36], [8.86, 5.35, 7.24], [10.51, 9.13, 4.43], [6.55, 2.49, 5.79], [2.49, 5.3, 8.63], [2.71, 9.61, 5.0], [10.41, 0.85, 10.11], [6.87, 8.22, 8.81], [2.16, 11.03, 8.4]], "Zr": [[10.08, 8.44, 11.09], [8.27, 2.48, 8.65]]}}, "density": {"method": "The volume that VASP's r²SCAN+rVV10 gave after the learned potential's quench.", "known_error": "It was 4% from the measured density (root mean square) in 45 oxide glasses and dense films.", "g_per_cm3": 6.54}, "thermal_conductivity": {"method": "Calculated by the harmonic theory of Allen and Feldman, in r²SCAN+rVV10 without spin, by our plane-wave PAW DFT code. That relaxed the cell's atoms again at its volume, to 0.003 eV/Å, and found its force constants by perturbation theory, at 500 eV and Γ. They were interpolated to 4×4×4 wavevectors, with the long-ranged forces of the Born charges. A mode's diffusivity sums its couplings to the others by the heat flux, and we gave that sum's delta function a Gaussian's standard deviation of 1.1 meV, which is four spacings of the lower half of the modes. The modes have Bose–Einstein statistics, and the structure is frozen at every temperature. Anharmonicity, the long free paths of sound waves, any electrons' heat and a film's interfaces are left out.", "known_error": "It usually reads low, and it failed its check on films. For about 55 bulk oxide glasses at room temperature, it gave a median 0.8 of the measured value, and 0.65 to 1.1 for eight in ten. About a quarter of those were measured as diffusivities, which we multiplied by our own heat capacities. For 19 oxide and nitride films the median was 0.8 too, but that range was 0.5 to 1.6, and it predicted the changes between one laboratory's films no better than assuming none. In–Zn and In–Ga–Zn oxides read 0.45 to 0.75, and no oxide of Hf or Zr could be checked. Other temperatures are nearly unchecked, and the cold values can be much lower still, as Si₃N₄'s was at 100 K.", "cautions": ["Some of these results are doubtful; see the notes after them."], "at_300_k_w_per_m_k": 0.707, "along_x_y_and_z_at_300_k_w_per_m_k": [0.662, 0.789, 0.67], "by_temperature_w_per_m_k": {"100 K": 0.368, "150 K": 0.497, "200 K": 0.589, "250 K": 0.656, "300 K": 0.707, "400 K": 0.775, "500 K": 0.815, "600 K": 0.841}, "notes_on_the_results": {"cautions": ["In this cell, some interpolated modes away from Γ are imaginary, and are left out."]}}, "dielectric_response": {"method": "Perturbation theory in r²SCAN+rVV10 by our DFT code, on a shifted 2×2×2 mesh, with the ions' part from the harmonic modes at Γ. One soft mode can dominate that part in a cell.", "known_error": "These weren't themselves checked against measurements. In 356 oxide cells both constants were a median 2% above those of a method in VASP, whose static constant erred by about 25% against measured oxides. That one was 1.6 to 1.8 times too high for five of nine films with much La or Zr, and only 0.4 to 0.6 of the four highest measured constants, those of Nb₂O₅, SrTa₂O₆, LaLuO₃ and a bismuth borate.", "electronic_dielectric_constant": 3.88, "static_dielectric_constant": 15.8, "mean_born_charges_e": {"Al": 3.25, "O": -2.33, "Ta": 5.88, "Zr": 5.11}}, "run_times": ["r²SCAN+rVV10 relaxation, perturbation theory with a field and Allen–Feldman sums in our DFT code (103 atoms): 605 s on 16 vCPUs (AMD EPYC)."]}